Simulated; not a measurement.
{"formula": "FeVF6", "space_group": "R-3", "property": "magnetic ground state among collinear orders", "method": {"name": "r²SCAN+U (U = 2.5 eV on Fe and 1 eV on V)", "program": "dft", "known_error": "On oxides and halides with a U in our tests, it told rightly whether a magnet has a net moment or is an antiferromagnet in 158 of 184, missed measured ordered moments by 0.3 μB on average, and gave an order to 10 of 11 that really have none. Its competing phases and elements may have used one too. Put on one zero, their energies agreed within 0.13 meV per atom in nine of ten, but about one magnetic run in fifty ended in another state."}, "notes": ["The moments are spins alone, and a site's is that within a sphere whose radius is about 0.4 of its atom's shortest bond.", "In our tests on five chlorides and bromides, the gap in r²SCAN with a U was up to 1.5 eV too narrow. We have tested no fluoride, whose gap may be several eV too narrow."], "caution": "Some of these results are doubtful; see the notes after them.", "values": {"magnetic_order": "ferrimagnetic", "kind_of_order_is_decided_in_this_method": true, "net_moment_μB_per_formula_unit": 3.0, "magnetisation_T": 0.35, "site_moments_μB": {"Fe": 4.08, "V": -1.48, "F": 0.07}, "list_of_orders": [{"order": "the ground state's order (spins opposed in all of the Fe–V pairs at 3.70 Å, none of the Fe–Fe pairs at 5.11 Å and none of the V–V pairs at 5.37 Å)", "energy_meV_per_magnetic_atom": -54}, {"order": "spins opposed in 5/6 of the Fe–V pairs at 3.70 Å, 1/3 of the Fe–Fe pairs at 5.11 Å and 1/3 of the V–V pairs at 5.37 Å", "energy_meV_per_magnetic_atom": -46}, {"order": "spins opposed in 2/3 of the Fe–V pairs at 3.70 Å, 2/3 of the Fe–Fe pairs at 5.11 Å and 2/3 of the V–V pairs at 5.37 Å", "energy_meV_per_magnetic_atom": -37}, {"order": "parallel spins", "energy_meV_per_magnetic_atom": 0}]}, "structure": {"cell": {"a": 5.078, "c": 13.459}, "sites": [["Fe", "3a", 0, 0, 0], ["V", "3b", 0, 0, 0.5], ["F", "18f", -0.0014, 0.3834, 0.75]], "relaxed_in": "r²SCAN+U (U = 2.5 eV on Fe and 1 eV on V)", "starting_structure": "a calculated one from the Alexandria database"}, "ground_state": {"method": "r²SCAN+U", "program": "dft", "energy_above_hull_meV_per_atom": 1}, "notes_on_the_results": {"notes": ["By their coarse meshes of k-points, the list's energies can be several meV off.", "Spins are opposed in all of the Fe–V pairs at 3.69 Å and in none of the Fe–Fe pairs at 5.08 Å. The pairs that F bridges at over 140° are Fe–F–V at 3.69 Å (145°), all opposed.", "This is the lowest state found from nine collinear starts. The list's distances and energies, per Fe or V atom, are from rougher runs with fewer k-points, on the structure relaxed from parallel spins. With the two compared states relaxed and with the full k-points, this state lies 58 meV per Fe or V atom below parallel spins. The list leaves out further states, from −29 up.", "The electrons with a U may settle in several states, and this is the lowest that a search found in this cell. A run that starts from free atoms' orbitals, with high parallel spins, ends instead in a metal. That lies 60 meV per atom above the lowest state that a search of the orbitals finds, with both on a starting guess that a learned potential had relaxed and DFT hadn't."]}}